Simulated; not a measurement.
{"formula": "RhPdZn6", "space_group": "Fmmm", "property": "orbital make-up of the electronic states", "method": {"name": "r²SCAN, with Löwdin's projections of the states", "program": "our DFT code", "known_error": "In our tests on 61 crystals, our DFT code and VASP agreed within 0.05 eV on a centre and 1 point on a share nine times in ten, but another choice of orbitals often changes a share by 10 to 60% of itself, and typically moves a centre by 0.1 eV, or by 0.3 for an early metal's d and 0.7 for a metal's p."}, "notes": ["Our DFT code projects the states on free atoms' orbitals, made orthogonal by Löwdin's method, and our own script averages over energy, so counts and shares are approximate.", "A shell's centre is the mean energy of the middle 80% of its filled states, over all its element's atoms, and its marks are the means around their 10% and 90% points. Its count includes its share of the bonds, so a formally empty shell has one too.", "In our tests against measurement (in arXiv:1505.05245 and arXiv:2007.11150), r²SCAN put the d states of Zn and Cd 1.6 to 3.2 eV too high.", "Energies are from the Fermi level, and states are counted down to −12 eV, or −17 for Zn 3d. A shell may have gaps between its marks, so its centre is a mean and needn't be a level. Weight in a distant band can pull a mark far out, and the centre too.", "Densities of states are of both spins, and are converged to about 5%, except beside narrow peaks and in dips. Those at the Fermi level are averaged over about 0.1 eV, so beside a steep edge they take in its tail."], "caution": "Some of these results are doubtful; see the notes after them.", "values": {"filled_shells": {"Rh 4d": {"electrons_per_atom": 8.9, "centre_eV": -2.3, "lower_mark_eV": -4.9, "upper_mark_eV": -0.9}, "Pd 4d": {"electrons_per_atom": 9.6, "centre_eV": -3.46, "lower_mark_eV": -5.6, "upper_mark_eV": -1.9}, "Zn 3d": {"electrons_per_atom": 10.0, "centre_eV": -7.68, "lower_mark_eV": -8.3, "upper_mark_eV": -7.1}}, "states_at_the_fermi_level_per_eV_per_atom": 0.31, "mean_states_per_eV_per_atom_in_ranges_from_the_fermi_level": {"−1.5 to 0 eV": 0.43, "−0.3 to 0 eV": 0.32, "0 to 0.3 eV": 0.31, "0 to 1.5 eV": 0.29}, "shares_at_the_fermi_level_percent": {"Rh 4d": 22, "Pd 4d": 7, "Zn 3d": 2, "the rest": 69}, "states_at_the_fermi_level_per_eV_per_atom_of_its_element": {"Rh 4d": 0.55, "Pd 4d": 0.17, "Zn 3d": 0.009}}, "structure": {"cell": {"a": 5.717, "b": 7.213, "c": 10.769}, "sites": [["Rh", "4a", 0, 0, 0], ["Pd", "4b", 0, 0, 0.5], ["Zn", "8i", 0, 0, 0.2462], ["Zn", "16j", 0.25, 0.25, 0.121]], "relaxed_in": "r²SCAN", "starting_structure": "a calculated one from the Alexandria database"}, "ground_state": {"method": "r²SCAN", "program": "our DFT code", "energy_above_hull_meV_per_atom": 90, "magnetic_order": "none"}, "notes_on_the_results": {"notes": ["Within 1.5 eV of the Fermi level the density of states, per eV and atom and averaged over about 0.1 eV, is highest (0.73) at the lower end of that range. Within 1.5 eV of the Fermi level it is lowest (0.24) at the upper end of that range.", "The rest of the states lies in shells that aren't named, such as most elements' outer s, or in no orbital, as between the atoms. At the Fermi level it is so large that the named shells are a poor description. Most metals' empty p shells aren't projected on, so their neighbours' counts and shares take in part of that weight."]}, "run_times": {"this_property": ["Our DFT code, r²SCAN single point with density of states (8 atoms, 9×9×9 k-mesh, 16×16×16 k-mesh for the density of states): 31 s on 16 vCPUs (Intel Xeon)."]}}